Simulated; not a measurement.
{"formula": "Fe2SiO4", "space_group": "Pmc2_1", "property": "relaxed structure and ground state", "method": {"name": "revPBE+D3", "program": "dft", "in_general": "The crystal is relaxed with density functional theory in a plane-wave PAW code, using revPBE+D3, with spin. That is revPBE, a GGA functional, with the D3(BJ) correction for dispersion forces. DFT starts from a learned potential's guess (PET-MAD or PET-OMat) where that lies near the starting structure, and from the starting structure too where the guess goes far. A few collinear magnetic orders are tried wherever a moment survives, and the relaxation keeps the starting symmetry unless such an order lowers it. All this is at 0 K, for perfectly ordered crystals, without zero-point energy, spin–orbit coupling or a Hubbard U.", "caveats": ["The ground state's runs didn't search the filling of the open d or f shell, so a state of lower energy, perhaps with a gap, may have been missed."]}, "caution": "Some of these results are doubtful; see the notes after them.", "values": {"volume_Å3_per_atom": 10.9, "density_g_per_cm3": 4.44, "formation_energy_eV_per_atom": -1.693, "band_gap_eV": 0.06, "least_direct_gap_eV": 0.06, "magnetic_order": "antiferromagnetic", "net_spin_moment_μB_per_formula_unit": 0.0, "largest_atomic_spin_moment_μB": 3.37}, "structure": {"cell": {"a": 5.923, "b": 4.978, "c": 10.35}, "sites": [["Fe", "2a", 0, 0.2319, 0], ["Fe", "2b", 0.5, 0.266, 0.447], ["Fe", "4c", 0.2215, 0.2416, 0.7167], ["Si", "2a", 0, 0.3238, 0.3254], ["Si", "2b", 0.5, 0.184, 0.1289], ["O", "2a", 0, 0.0019, 0.8281], ["O", "2a", 0, 0.4314, 0.1728], ["O", "2b", 0.5, 0.0476, 0.2755], ["O", "2b", 0.5, 0.4884, 0.6289], ["O", "4c", 0.2193, 0.4719, 0.3932], ["O", "4c", 0.282, 0.0347, 0.0564]], "relaxed_in": "revPBE+D3", "starting_structure": "a measured one from the Crystallography Open Database", "before_relaxation": {"space_group": "Pnma", "cell": {"a": 10.471, "b": 6.086, "c": 4.818}, "sites": [["Fe", "4a", 0, 0, 0], ["Fe", "4c", 0.22, 0.25, 0.4853], ["Si", "4c", 0.4025, 0.25, 0.9292], ["O", "4c", 0.0471, 0.25, 0.7076], ["O", "4c", 0.4072, 0.25, 0.2687], ["O", "8d", 0.1637, 0.5383, 0.2884]]}}, "measured": ["Measured at 293 K, in space group Pnma: a = 10.471 Å, b = 6.086 Å and c = 4.818 Å (Smyth, American Mineralogist 60, 1092, 1975; COD 9000469). The relaxed volume is 0.6% smaller. The relaxed crystal is less symmetric than the measured one: its cell's shape differs by strains of up to 3.5%, and its atoms are displaced by up to 0.20 Å."], "notes_on_the_results": {"notes": ["Relaxed Fe₂SiO₄: space group Pmc2_1, 28 atoms in the primitive cell, 10.90 Å³ per atom, 4.44 g/cm³", "The crystal began in space group Pnma with 28 atoms in the primitive cell, and lost some of that symmetry.", "Neighbours: Fe1 has 6 O at 2.02 to 2.25 Å [FeO₆ octahedron, uneven bonds, angles 70 to 111°]. Fe2 has 6 O at 2.03 to 2.28 Å [FeO₆ octahedron, uneven bonds, angles 69 to 110°]. Fe3 has 6 O at 2.11 to 2.32 Å and 1 Fe at 2.62 Å [FeO₆ octahedron, angles 72 to 115°]. Si1 and Si2 have 4 O at 1.62 to 1.67 Å [SiO₄ tetrahedron, angles 101 to 116°]. O1, O2, O3, O4, O5 and O6 have 1 Si at 1.62 to 1.67 Å and 3 Fe at 2.02 to 2.32 Å. The shortest Fe–Si distance is 2.77 Å and Si–Si 3.66 Å.", "Formation energy: −1.693 eV per atom, from ferromagnetic bcc Fe (space group Im-3m), Si (space group Fd-3m) and O₂ molecules.", "D3's coefficients for Fe aren't steady in this crystal. As its lengths go from 85% to 102%, their change moves D3's energy by 186 meV per atom, by the program s-dftd3. In our tests of HSE06+D3, crystals in which it moved by over 8 meV per atom typically came out 2% larger in volume than in r²SCAN+rVV10, and others 3% smaller. So this cell and its energy may be false.", "Magnetism: antiferromagnetic, with no net moment. Spins are parallel out to 3.30 Å, and opposed in all of the Fe1–Fe3 pairs at 3.51 Å and in all at 3.69 Å. The spins form alternating (010) layers, 2.5 Å apart. The moments within atomic spheres, whose radii are about 0.4 of each atom's shortest bond and so grow with it, are Fe3 ±3.28, Fe1 ±3.37, Fe2 ±3.36, O2 ±0.03, O1 ±0.11, O4 ±0.09 μB.", "This is the lowest state found from 38 collinear starts. On the structure to which parallel spins first relaxed, rougher runs with fewer k-points give the states these energies in meV per Fe, by the share of Fe–Fe pairs that are opposed: this order (none at 3.01 Å, none at 3.27 Å, all at 3.61 Å, all at 3.93 Å and half at 5.74 Å), −35; none at 3.01 Å, half at 3.27 Å, half at 3.61 Å, all at 3.93 Å and half at 5.74 Å, −25; none at 3.01 Å, half at 3.27 Å, half at 3.61 Å, all at 3.93 Å and none at 5.74 Å, −25; none at 3.01 Å, 1/4 at 3.27 Å, 3/4 at 3.61 Å, half at 3.93 Å and half at 5.74 Å, −22; all at 3.01 Å, half at 3.27 Å, half at 3.61 Å, all at 3.93 Å and half at 5.74 Å, −3.5; parallel, 0. With each relaxed and with the full k-points, this state lies 35 meV per Fe below parallel spins. The list leaves out further states, from −21 up.", "Parallel spins gain 16.7 meV per Fe by a distortion that changes the crystal's symmetry, to which an opposed order led, and the comparison allows for that.", "Band gap (revPBE+D3): 0.06 eV, direct, at the zone-boundary point k = (0, 0.5, 0). Here k is in the reciprocal axes of the conventional cell."], "on_the_method": {"caveats": ["D3's coefficients for Fe aren't steady in this crystal. As its lengths go from 85% to 102%, their change moves D3's energy by 186 meV per atom, by the program s-dftd3. In our tests of HSE06+D3, crystals in which it moved by over 8 meV per atom typically came out 2% larger in volume than in r²SCAN+rVV10, and others 3% smaller. So this cell and its energy may be false.", "D3's coefficients change steeply with this crystal's size, which may have given it a false cell, energy, modulus or magnetic order."]}}, "run_times": {"this_calculation": ["The learned potential PET-OMat, first guess at the structure, which DFT may not use (28 atoms): 15 s on 4 vCPUs (AMD EPYC).", "revPBE+D3 single point, 9 runs (28 atoms): from 10 s (72 k-points, light settings) to 1.8 min (72 k-points, spin-polarised, light settings) on 4 vCPUs (AMD EPYC), summing to 9.2 min.", "revPBE+D3 single point, 40 runs (spin-polarised): from 14 s to 2.8 min (both of those: 28 atoms, 72 k-points, light settings) on 16 vCPUs, summing to 32 min.", "revPBE+D3 relaxation, 5 runs (28 atoms, spin-polarised): from 4.5 min (126 k-points, 17 steps) to 20 min (120 k-points, 21 steps) on 16 vCPUs, summing to 54 min.", "revPBE+D3 single point with band energies, 3 runs (28 atoms, 280 k-points, spin-polarised): from 2.4 min (bands at 11 k-points) to 4.4 min (bands at 226 k-points) on 16 vCPUs (AMD EPYC), summing to 9.6 min.", "s-dftd3, D3 dispersion energies at several volumes (28 atoms): 1 s on 4 vCPUs (AMD EPYC).", "Together these used 26 vCPU-hours."]}}